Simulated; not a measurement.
{"formula": "TlInCr2O8", "space_group": "C2/m", "property": "band gap", "method": {"name": "HSE06, without phonons or spin–orbit coupling, but for the values that name the coupling", "program": "dft", "known_error": "We have no test on chromates, and in our tests on 35 oxides of other early transition metals with wide gaps, HSE06 lay 1.0 eV above the measured edge of absorption on average."}, "notes": ["The chromate ion also absorbs light below this gap, by an excitation within the ion, so the gap is no edge of absorption.", "HSE06's band edges were sought on its k-mesh, at points where the ground state's bands lie at or near their edges, and where its own levels pointed to a narrower gap. So a place that symmetry doesn't fix is usually taken from those bands, and is only rough.", "The change that spin–orbit coupling makes to the gap is from HSE06 made self-consistent with it.", "Coordinates of k are in the reciprocal axes of the conventional cell."], "values": {"band_gap_eV": 3.41, "gap_type": "indirect", "valence_top_at": "near k = (0.48, 0.06, −0.47)", "conduction_bottom_at": "near k = (1, 0.28, 0)", "least_direct_gap_eV": 3.54, "least_direct_gap_at": "near k = (0.01, 0.66, 0.5)", "band_gap_with_spin_orbit_eV": 3.41, "least_direct_gap_with_spin_orbit_eV": 3.53}, "structure": {"cell": {"a": 8.807, "b": 5.675, "c": 7.948, "beta": 95.35}, "sites": [["Tl", "2a", 0, 0, 0], ["In", "2c", 0, 0, 0.5], ["Cr", "4i", 0.3793, 0, 0.7101], ["O", "4i", 0.2417, 0, 0.5569], ["O", "4i", 0.3158, 0, 0.8917], ["O", "8j", 0.0148, 0.2586, 0.306]], "relaxed_in": "r²SCAN", "starting_structure": "a calculated one, made by putting other elements into a structure from the Materials Project or the Crystallography Open Database and relaxing it with the learned potential PET-OMat"}, "ground_state": {"method": "r²SCAN", "program": "dft", "energy_above_hull_meV_per_atom": 0, "band_gap_eV": 2.58, "band_gap_with_spin_orbit_eV": 2.57, "magnetic_order": "none"}, "run_times": {"this_property": ["HSE06 single point with band energies, 2 runs (12 atoms): 11 s (24 k-points, bands at 2 k-points) and 19 s (48 k-points, bands at 6 k-points) on 16 vCPUs (AMD EPYC).", "HSE06+SOC single point with band energies (12 atoms, 24 k-points, bands at 2 k-points): 73 s on 16 vCPUs (AMD EPYC).", "Together these used 27 vCPU-minutes."]}}